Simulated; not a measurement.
{"formula": "NaAgPtF6", "space_group": "P-31c", "property": "band gap", "method": {"name": "HSE06, without phonons or spin–orbit coupling, but for the values that name the coupling", "program": "dft", "known_error": "We have no test on such crystals, and in our tests on nine compounds of Pd, Pt or Ir without moments, none an oxide, fluoride or chloride, HSE06 missed the measured gap by 0.3 eV on average, either way."}, "notes": ["If this gap lies between the filled and the empty d levels of Pt, excitations within that shell can absorb light far below it.", "HSE06's band edges were sought on its k-mesh, at points where the ground state's bands lie at or near their edges, and where its own levels pointed to a narrower gap. So a place that symmetry doesn't fix is usually taken from those bands, and is only rough.", "The change that spin–orbit coupling makes to the gap is from HSE06 made self-consistent with it.", "Coordinates of k are in the reciprocal axes of the conventional cell."], "values": {"band_gap_eV": 3.57, "gap_type": "indirect", "valence_top_at": "Γ", "conduction_bottom_at": "near k = (0.66, −0.33, 0.31)", "least_direct_gap_eV": 3.64, "least_direct_gap_at": "near k = (0.66, −0.33, 0.31)", "band_gap_with_spin_orbit_eV": 3.57, "least_direct_gap_with_spin_orbit_eV": 3.65}, "structure": {"cell": {"a": 5.687, "c": 9.426}, "sites": [["Na", "2c", "1/3", "2/3", 0.25], ["Ag", "2b", 0, 0, 0], ["Pt", "2d", "2/3", "1/3", 0.25], ["F", "12i", 0.0449, 0.3818, 0.6358]], "relaxed_in": "r²SCAN", "starting_structure": "a calculated one from the Alexandria database"}, "ground_state": {"method": "r²SCAN", "program": "dft", "energy_above_hull_meV_per_atom": 10, "band_gap_eV": 2.1, "band_gap_with_spin_orbit_eV": 2.08, "magnetic_order": "none"}, "run_times": {"this_property": ["HSE06 single point with band energies, 2 runs (18 atoms): 6 s (18 k-points, bands at 1 k-point) and 18 s (48 k-points, bands at 5 k-points) on 16 vCPUs (AMD EPYC).", "HSE06+SOC single point with band energies (18 atoms, 18 k-points, bands at 1 k-point): 71 s on 32 vCPUs (Intel Xeon).", "Together these used 44 vCPU-minutes."]}}